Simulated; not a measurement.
{"formula": "PaNpO4", "space_group": "R-3m", "property": "refractive index and optical absorption", "method": {"name": "r²SCAN by independent particles, moved to HSE06's gap, without excitons, local fields, phonons or spin–orbit coupling", "program": "dft", "known_error": "In our test on PbTe, whose gap spin–orbit coupling nearly closes, this method falsely made it a solar cell of 28% efficiency."}, "notes": ["Spin–orbit coupling, which is left out, splits a partly filled f shell, and may change the gap and this spectrum markedly.", "The onsets share the error of HSE06's gap. In our tests on four magnetic dioxides of actinides, HSE06 missed the measured gap by 0.3 eV on average.", "The remaining notes are on the crystal's structure and ground state.", "One compound that might be among its lowest competing phases, Pa₄NpO₁₀ (structure by analogy, space group C2/m, with 30 atoms in its primitive cell), went uncalculated, so the energy above the hull may be too low.", "Few compounds of Pa have been made, so a missing competing phase is likelier than usual.", "A partly filled 5f shell has several states in r²SCAN, and a calculation can end in one that is up to 0.1 eV per atom above the lowest, with another gap and another ranking of the magnetic orders.", "The ground state's moments on neptunium are the spins alone, without the orbital moments that spin–orbit coupling brings. The real moments on neptunium, and their order, may be quite different, or they may vanish.", "r²SCAN puts the filled 5f levels of neptunium too high and the empty ones too low, so the real gap may be much wider than r²SCAN's, as it was by 1.5 to 2 eV in our tests of three dioxides.", "The ground state's two gaps alone don't show whether spin–orbit coupling has inverted the bands.", "With spin–orbit coupling a gap in r²SCAN is usually too narrow, unless the bands are inverted, so it needn't be nearer the real one than the gap without.", "r²SCAN can choose the wrong magnetic order, or give one to a crystal that really has none."], "caution": "Some of these results are doubtful; see the notes after them.", "values": {"refractive_index_at_long_wavelengths": 2.68, "electronic_permittivity": 7.23, "refractive_index_at_589_nm": 2.79, "refractive_index_at_589_nm_by_polarisation": {"across c": 2.38, "along c": 3.57}, "birefringence_at_long_wavelengths": 0.408, "birefringence_at_589_nm": 1.23, "abbe_number": null, "onset_of_direct_absorption_at_1_per_μm_eV": 1.46, "onset_above_band_gap_eV": 0.1, "onset_of_direct_absorption_at_10_per_μm_eV": 1.62, "direct_absorption_at_589_nm_per_μm": 26, "efficiency_of_an_ideal_solar_cell_0.5_μm_thick_by_direct_absorption_percent": 30.2}, "structure": {"cell": {"a": 3.896, "c": 18.763}, "sites": [["Pa", "3a", 0, 0, 0], ["Np", "3b", 0, 0, 0.5], ["O", "6c", 0, 0, 0.1174], ["O", "6c", 0, 0, 0.3683]], "relaxed_in": "r²SCAN", "starting_structure": "a calculated one from the Alexandria database"}, "ground_state": {"method": "r²SCAN", "program": "dft", "energy_above_hull_meV_per_atom": 0, "magnetic_order": "antiferromagnetic", "kind_of_order_is_decided_in_this_method": false}, "notes_on_the_results": {"notes": ["Spin–orbit coupling takes much of r²SCAN's gap, so this spectrum, which lacks it, may be far from the real one.", "Every transition is moved up by 1.11 eV, which makes the least direct gap 1.36 eV, as in HSE06. That is also its band gap. The spectrum's run in the DFT code moved the transitions up by 0.97 eV, and our own script moved them from there to HSE06's direct gap, keeping their dipoles and finding the change in ε₁ by the Kramers–Kronig relation.", "The transition across r²SCAN's least direct gap is forbidden or nearly so: its Kane energy 2|p|²/m is under 0.01 eV. No transition at that point up to 3.0 eV higher has a mean Kane energy of 1 eV.", "The polarisations' onsets lie close together: their spread, from where one reaches 1 per μm to where all do, is 0.02 eV.", "Up to 8 eV, the mean ε₂, smoothed by 0.1 eV, has peaks of 7.5 at 2.4 eV and 5.7 at 5.8 eV.", "Light of 589 nm lies above the direct gap, so the index there is the real part of a complex one, which we haven't tested and which can change fast with the wavelength. The mean index doesn't rise from 656 nm to 486, where it is 3.14 and 1.83, so it has no Abbe number.", "The mean indices, the absorption, its onsets and the efficiency are from n and k averaged over the three principal polarisations, whose permittivities are the eigenvalues of the complex tensor. The electronic permittivity is the mean of those eigenvalues in the static limit, and so needn't be the mean index squared. At 589 nm the three polarisations have indices of 2.41, 2.42 and 3.55, and coefficients 4πk/λ of 17, 27 and 32 per μm. The principal polarisations aren't all linear here, so their indices differ from those of linear ones, which give the birefringence. The calculated state has less symmetry than the space group, so the principal polarisations aren't those that the space group singles out, and this spectrum is that of one domain. A figure across c is from ε averaged over that plane. Where the polarisations differ much, a real film or powder can be far from their mean, depending on its grains' size and orientation.", "Sunlight (AM1.5G) offers 34.4 mA/cm² above the band gap of 1.36 eV, of which a film 500 nm thick on a mirror, with no reflection at its front, absorbs 31.0. With only the radiative loss of a perfect absorber with that gap, a film's efficiency would be 30.2%. That is as uncertain as the absorption near the edge.", "The shift exceeds the gap that it corrects, so the strength of the absorption near the edge is uncertain. Where that absorption is strong, the index is uncertain too, even at long wavelengths. In a magnet one shift for all transitions is crude, and those within an ion's own shell, which colour many such crystals, are missing. Its magnetic order, with its orbitals, has less symmetry than the given structure, and so adds to any difference between polarisations. Domains, or warmth, would average that part out. With Pa and Np, spin–orbit coupling could lower the edge by anything from almost nothing to about 1.2 eV, and no value from this spectrum is corrected for that. If p, d or f levels of Pa and Np form a band edge, spin–orbit coupling mixes them, which can brighten a weak or forbidden transition, though not one that parity forbids. r²SCAN misplaces the f levels of Pa and Np, so the transitions from or to them are unreliable.", "The order of its spins splits polarisations that the given structure makes alike, so the spread of the onsets is unsure, and the birefringence may owe something to that order.", "The HSE06 gap to which the spectrum is moved is itself unsure. Another state of the electrons lies only 0.9 meV per atom above the one that is taken, and has a gap of about 1.2 eV, so the shift hangs on a very small difference in energy.", "The remaining notes are on the crystal's structure and ground state.", "The magnetic order is undecided, since the states that were compared may fill their orbitals differently.", "In its magnetic order, a distortion shifts atoms by up to 0.01 Å, which is averaged out in the structure that is given.", "A run with spin–orbit coupling can settle in several states, so it was started both afresh and from the saved density of a run without the coupling. The start from the density gives the values with the coupling, since it ended 116 meV per Np atom below the fresh start, which had no gap, or one under 0.05 eV. These starts can't rule out a still lower state. Each run that read the density was on the DFT code, and its time includes a repeat of the run that saved it."]}, "run_times": {"this_property": ["HSE06 single point with band energies, with its SCF unconverged (24 atoms, 3×3×3 k-mesh, bands at 6 k-points, spin-polarised): 2.5 min on 16 vCPUs (AMD EPYC).", "HSE06 single point with band energies, 2 runs (24 atoms, 3×3×3 k-mesh, bands at 6 k-points, spin-polarised): 13 to 14 min each on 16 vCPUs (AMD EPYC).", "PBEsol+U single point, 2 runs (24 atoms, 8 k-points, spin-polarised): 74 s to 5.0 min each on 4 vCPUs (Intel Xeon).", "PBEsol+U search for the lowest filling of the orbitals (24 atoms, 8 k-points, spin-polarised, light settings): 7.4 min on 4 vCPUs (Intel Xeon).", "r²SCAN single point with independent-particle optics, 2 runs (24 atoms, 128 k-points, spin-polarised): 51 s (1 k-point for the optics, 124 empty bands) and 36 min (167 empty bands, k·p interpolation between the k-points) on 16 vCPUs.", "Together these used 19 vCPU-hours.", "Of these, the runs added for an absorption spectrum (methods run: r²SCAN) used 9.9 vCPU-hours.", "A calculation may also rest on runs that weren't added for it."]}}